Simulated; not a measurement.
{"formula": "Li9NS3", "space_group": "Pm-3m", "property": "spin–orbit splittings at the band edges", "method": {"name": "r²SCAN with spin–orbit coupling", "program": "dft", "known_error": "In our tests on 11 semiconductors with no atom heavier than tellurium, r²SCAN's split-off energies were typically 5% under the measured ones (in Carrier and Wei, arXiv:cond-mat/0403409), while its gaps are usually too narrow, and its spin splittings have had only one test against measurement (Sakano et al., arXiv:1205.3005)."}, "notes": ["The bands, and so the gap, were made self-consistent with spin–orbit coupling, with no atom moved.", "The crystal has an inversion, which with time reversal keeps every level twofold, so no band's spins are split.", "The remaining notes are on the crystal's structure and ground state.", "The gap in r²SCAN is typically 20 to 30% too narrow, by our tests."], "structure": {"cell": {"a": 5.484}, "sites": [["Li", "1a", 0, 0, 0], ["Li", "8g", 0.2835, 0.2835, 0.2835], ["N", "1b", 0.5, 0.5, 0.5], ["S", "3d", 0.5, 0, 0]], "relaxed_in": "r²SCAN", "starting_structure": "a calculated one from the Materials Project"}, "values": {"r²SCAN_gap_without_the_coupling_eV": 2.95, "r²SCAN_gap_with_the_coupling_eV": 2.94, "valence_top_at": "Γ", "conduction_bottom_at": "Γ", "valence_split_off_energy_eV": 0.029, "valence_spin_splitting_meV": 0, "valence_spin_splitting_coefficient_α_eV_Å": 0, "conduction_spin_splitting_meV": 0, "conduction_spin_splitting_coefficient_α_eV_Å": 0}, "ground_state": {"method": "r²SCAN", "program": "dft", "energy_above_hull_meV_per_atom": 6, "magnetic_order": "none"}, "notes_on_the_results": {"notes": ["Without the coupling, the valence edge at Γ is a threefold level. With it, the edge there is fourfold, counting spins, and a twofold level lies 29 meV lower, which is the split-off energy.", "Without the coupling, the conduction edge isn't a threefold level that lies clear of the other bands, so it gets no split-off energy."]}, "run_times": {"this_property": ["r²SCAN+SOC single point with band energies (13 atoms, 54 k-points, with a search for the band edges over many further k-points): 5 s on 16 vCPUs (AMD EPYC)."]}}